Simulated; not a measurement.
{"formula": "Zn3SnSb3", "space_group": "R-3", "property": "plasma frequency and Fermi velocity", "method": {"name": "r²SCAN+rVV10", "program": "The DFT code and BoltzTraP2 26.3.1", "known_error": "In our tests on 28 metals, its plasma frequencies missed the measured ones by 13% in the median and were mostly too high, most of all in the magnets Fe and FeSn, at 1.7 and 2.6 times the measured."}, "notes": ["BoltzTraP2 interpolated the bands from 2091 irreducible k-points. The sums over the Fermi surface are at 300 K, without spin–orbit coupling. The plasma frequency is Drude's, unscreened. All electrons are taken to have one mean free path λ, which isn't calculated. Correlations that make electrons heavier are left out."], "values": {"plasma_frequency_eV": 3.22, "rms_fermi_velocity_1e5_m_per_s": 5.92, "resistivity_times_mean_free_path_1e-16_ohm_m2": 30.6, "lowest_plasma_frequency_eV": 2.38, "highest_plasma_frequency_eV": 3.57, "resistivity_times_mean_free_path_along_best_axis_1e-16_ohm_m2": 25.7, "resistivity_times_mean_free_path_along_worst_axis_1e-16_ohm_m2": 49.8}, "structure": {"cell": {"a": 7.431, "c": 22.341}, "sites": [["Zn", "18f", 0.0058, 0.3243, 0.4632], ["Sn", "6c", 0, 0, 0.3367], ["Sb", "18f", 0.004, 0.3441, 0.5855]], "relaxed_in": "r²SCAN+rVV10", "starting_structure": "a calculated one from the Alexandria database"}, "ground_state": {"method": "r²SCAN+rVV10", "program": "dft", "energy_above_hull_meV_per_atom": 98, "magnetic_order": "none"}, "notes_on_the_results": {"notes": ["The plasma frequency is 3.57 eV in the ab plane and 2.38 along c, with a root mean square of 3.22. On their own k-mesh, these sums have 0.29 states per eV and atom at the Fermi level.", "The resistivity times λ is 25.7 × 10⁻¹⁶ Ω m² in the ab plane and 49.8 along c, with a harmonic mean of 30.6."]}, "run_times": {"this_property": ["r²SCAN+rVV10 single point with band energies, 10 runs (14 atoms, 162 k-points): from 13 s (bands at 43 k-points) to 1.9 min (bands at 1,045 k-points) on 16 vCPUs, summing to 10 min.", "BoltzTraP2, band interpolation and Boltzmann transport, 5 runs (14 atoms, 5 bands): from 2 s (43 irreducible k-points) to 22 s (2,091 irreducible k-points) on 4 vCPUs (AMD EPYC), summing to 38 s.", "Together these used 2.7 vCPU-hours."]}}